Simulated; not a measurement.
{"material": "amorphous SiO₂/largely crystalline HfO₂ with an oxide layer of 50% Dy and 50% Sn", "family": "dipole layers between amorphous silica and largely crystalline hafnia", "design": {"dopant": "Sn", "codopant": "Dy", "share": 50}, "added_cations_1e14_per_cm2": {"Dy": 3.63, "Sn": 3.63}, "method": "Learned potentials made this structure. NEP89 quenched the two films, and PET-MAD relaxed them, and then, with every mass set to 25 u, melted the middle of the stack at 5000 K, held it at 3200 K for 4.5 ps, cooled it to 1400 K in 9 ps and then to 100 K, and relaxed it. r²SCAN in our DFT code at 500 eV (PAW, Γ point, dipole correction) then relaxed it for up to 12 steps, towards 0.12 eV/Å. Atoms tagged 0 stayed where the potentials put them, and those tagged 2 moved as one body. The undoped stacks' and crystalline oxides' values were calculated beforehand in our DFT code, with the same PAW files. A threshold shift is the vacuum step of a blank, which is the same stack with a layer of HfO₂, less this stack's. The learned potential is poor for open 4f shells, so it melted Y in place of Dy, and only the DFT relaxation tells the two apart. There Dy is trivalent, with its 4f electrons held in the core, so their levels are left out of the gap.", "check_against_measurements": "This method missed its check: for six elements, differences between mean shifts were 0.32 V off, where 0.25 was allowed and predicting no change gives 0.44. That supports a large change's direction, and not its size. The other quantities are unchecked. Measured with Dy alone, in other stacks: about −0.25 V from a 1 nm cap, of which an unknown share reached the interface (Van Elshocht et al., Journal of Vacuum Science and Technology B 27, 209, 2009). No measured shift was compared for Sn.", "limits": "There is no silicon channel, gate metal or fixed charge, and the layer was put at the interface by hand. The potentials have no explicit long-range electrostatics. PET-MAD's energies favour large dipoles more than r²SCAN's do, so it probably exaggerates differences between layers. The slab's free faces can set its gap. The melt's height is fixed by an assumed volume for each oxide, which the added thickness mostly repeats.", "note": "This is one small glass. Its step scatters from glass to glass by 0.6 to 1.2 V, depending on the layer, so only the mean of many is a prediction. A state's shares are as our DFT code divides it among the atoms, and another division would give other shares.", "caution": "Some of these results are doubtful; see the notes after them.", "zero_of_the_shifts": "The blank only adds HfO₂ to HfO₂, which should shift nothing, yet its vacuum step lies 0.26 ± 0.05 V from that of the stack with no layer, for an unknown cause. So the zero of these shifts is unsure by about that much, and those from the blank were mostly more negative than the measured ones. This layer's mean shift is negative from the blank and positive from the stack with no layer, so the calculation doesn't show which way it moves a threshold.", "threshold_shift_of_all_cells_V": {"mean": -0.231, "standard_error": 0.069, "cells": 121, "mean_from_the_stack_with_no_layer": 0.03}, "r2SCAN": {"vacuum_step_hafnia_less_silica_eV": -1.32, "slab_gap_eV": 2.315, "highest_filled_state_shares": {"Si": 0.01, "O": 0.94, "Hf": 0.03, "Dy": 0.02, "Sn": 0.0}, "lowest_empty_state_shares": {"Si": 0.05, "O": 0.56, "Hf": 0.01, "Dy": 0.01, "Sn": 0.37}, "threshold_shift_V": -0.281, "largest_force_left_eV_per_angstrom": 0.316, "dopants": {"Dy": {"effective_coordination_number": 5.39, "oxygen_bond_angstrom": 2.264, "share_of_its_oxygens_on_Si": 0.45, "share_of_its_oxygens_on_Hf": 0.5}, "Sn": {"effective_coordination_number": 4.52, "oxygen_bond_angstrom": 2.004, "share_of_its_oxygens_on_Si": 0.44, "share_of_its_oxygens_on_Hf": 0.5}}, "Si_O_Si_bridges": 39, "oxygens_on_one_Si": 17, "O_O_bonds": 0}, "structure_from_the_learned_potentials": {"cell_angstrom": [10.5, 10.5, 29.0], "elements": "Si Si Si Si O Si O O O O O O O O Si O Si O O O O Si Si O Si O Si Si O Si O Si O O Si O O Si Si O Si O O O Si O Si O O O O O O O O Si O O O Si O O O O O O Si O O O Si O O O O Hf Hf Hf O O Hf O Hf O Hf O O Hf O O Hf Hf O O Hf Hf O O Hf Hf O O O O Hf O O Hf O Hf O O Hf O O O O O O O Hf O O O O Hf Hf O O O O O Hf Hf O O O O O O O O Hf Hf O O O O O Dy Dy O Dy Sn O Sn O O Sn Sn O O O O O Dy", "tags": "1011010101001010100110011001000000101001000111001101111100101101010111101222222221111221111221211111112211122121212122121112112122111222121222221111111111111111111111", "positions_angstrom": [[7.562, 9.705, 14.838], [0.029, 0.477, 6.233], [5.322, 1.299, 11.024], [1.847, 2.768, 9.73], [0.359, 4.674, 5.593], [7.458, 3.134, 11.448], [9.82, 3.483, 7.615], [6.792, 1.617, 11.686], [0.684, 6.24, 7.803], [8.958, 9.547, 14.131], [0.181, 1.954, 5.581], [3.672, 9.9, 7.885], [9.878, 6.565, 13.033], [10.15, 7.222, 5.604], [4.61, 3.812, 9.497], [7.643, 7.976, 5.682], [0.056, 5.521, 9.145], [6.54, 6.491, 7.48], [8.519, 3.264, 5.313], [5.16, 10.432, 10.137], [0.497, 7.202, 15.804], [5.299, 6.483, 8.492], [2.772, 0.63, 7.283], [0.322, 4.177, 14.705], [2.501, 1.707, 12.528], [7.267, 3.893, 7.535], [9.726, 9.904, 8.753], [1.74, 4.404, 14.014], [4.418, 3.445, 7.984], [9.18, 8.419, 6.109], [9.658, 9.838, 5.433], [4.358, 3.107, 6.414], [4.987, 6.878, 5.402], [2.139, 1.494, 8.511], [0.652, 6.436, 12.093], [1.559, 10.446, 6.441], [9.577, 8.175, 17.803], [0.732, 6.16, 6.173], [6.57, 6.749, 5.892], [5.274, 8.01, 9.072], [3.713, 6.039, 6.064], [9.44, 8.628, 7.728], [3.912, 6.239, 7.668], [5.383, 2.497, 9.947], [4.311, 9.309, 9.312], [2.797, 5.189, 15.017], [8.556, 4.02, 8.49], [9.779, 0.637, 7.677], [2.506, 2.978, 13.604], [8.469, 3.557, 12.59], [2.232, 6.563, 5.671], [0.733, 3.982, 9.468], [5.322, 5.294, 9.595], [4.063, 1.457, 12.052], [8.134, 3.295, 9.923], [3.216, 8.073, 11.784], [7.074, 5.351, 5.242], [8.817, 5.601, 8.813], [6.119, 4.172, 11.722], [9.993, 3.36, 6.004], [0.354, 6.346, 10.482], [1.62, 1.962, 11.148], [3.708, 4.437, 5.716], [3.148, 8.698, 10.281], [3.584, 1.677, 6.325], [1.599, 5.197, 12.581], [7.146, 3.866, 5.91], [3.123, 3.733, 10.099], [4.073, 9.117, 12.664], [9.884, 9.895, 10.253], [9.762, 6.915, 16.763], [5.812, 2.971, 5.68], [9.602, 3.304, 18.199], [0.81, 6.667, 23.705], [7.813, 6.666, 23.698], [4.313, 0.048, 22.228], [6.062, 2.712, 23.328], [7.812, 0.05, 22.229], [6.062, 4.183, 21.936], [9.565, 6.711, 21.743], [9.562, 2.712, 23.335], [7.81, 0.285, 20.119], [4.255, 9.61, 18.274], [7.843, 2.878, 20.078], [0.823, 9.651, 18.153], [6.064, 6.71, 21.742], [9.563, 4.183, 21.944], [0.957, 4.102, 18.422], [8.467, 6.51, 15.912], [4.614, 2.438, 16.141], [7.804, 9.581, 18.369], [7.813, 5.297, 22.225], [7.808, 3.86, 23.756], [0.852, 5.546, 20.085], [0.813, 5.299, 22.231], [7.67, 4.038, 18.297], [5.725, 3.323, 18.664], [7.83, 5.547, 19.918], [6.519, 7.158, 16.189], [2.444, 1.629, 19.735], [2.434, 5.721, 17.834], [5.992, 0.1, 18.243], [2.559, 1.463, 21.746], [2.561, 9.436, 21.944], [9.462, 1.728, 19.578], [0.829, 0.247, 20.039], [3.007, 3.41, 19.204], [0.81, 0.05, 22.231], [6.064, 1.46, 21.745], [6.028, 6.827, 19.545], [2.559, 6.714, 21.747], [0.716, 2.743, 19.922], [4.312, 5.298, 22.227], [2.488, 8.263, 14.681], [4.314, 6.664, 23.701], [4.225, 8.234, 19.785], [9.561, 9.434, 21.939], [4.313, 3.857, 23.754], [4.3, 0.575, 20.034], [6.063, 9.432, 21.939], [6.223, 1.627, 19.623], [9.552, 0.156, 18.224], [4.343, 5.711, 20.0], [0.812, 1.417, 23.706], [7.53, 3.793, 16.113], [9.644, 6.919, 19.667], [2.562, 2.712, 23.331], [7.859, 8.07, 19.708], [7.811, 9.108, 23.756], [0.809, 9.11, 23.756], [0.828, 8.082, 19.655], [4.545, 7.18, 15.765], [2.614, 6.94, 19.585], [2.561, 7.962, 23.332], [4.313, 9.107, 23.755], [0.812, 3.86, 23.758], [6.549, 5.855, 14.282], [7.812, 1.417, 23.705], [2.578, 8.256, 17.759], [4.312, 1.415, 23.7], [2.562, 4.184, 21.942], [9.562, 1.463, 21.749], [6.063, 7.96, 23.328], [9.561, 7.961, 23.329], [4.064, 6.63, 11.875], [7.607, 9.084, 16.368], [9.983, 5.761, 17.906], [1.951, 0.538, 13.531], [5.923, 8.154, 17.933], [0.574, 9.259, 14.172], [2.503, 1.296, 15.847], [7.563, 1.827, 17.868], [4.064, 4.11, 17.488], [5.549, 5.727, 12.68], [6.32, 5.718, 17.718], [4.347, 8.954, 14.607], [1.897, 3.051, 16.979], [2.568, 0.396, 18.104], [2.492, 6.889, 16.116], [6.55, 2.062, 16.155], [6.949, 0.702, 14.826], [0.924, 10.191, 16.166], [6.344, 8.638, 14.368], [1.646, 7.802, 12.204], [4.17, 10.153, 16.137], [8.862, 4.858, 14.231]]}, "structure_after_r2SCAN": {"cell_angstrom": [10.5, 10.5, 29.0], "elements": "Si Si Si Si O Si O O O O O O O O Si O Si O O O O Si Si O Si O Si Si O Si O Si O O Si O O Si Si O Si O O O Si O Si O O O O O O O O Si O O O Si O O O O O O Si O O O Si O O O O Hf Hf Hf O O Hf O Hf O Hf O O Hf O O Hf Hf O O Hf Hf O O Hf Hf O O O O Hf O O Hf O Hf O O Hf O O O O O O O Hf O O O O Hf Hf O O O O O Hf Hf O O O O O O O O Hf Hf O O O O O Dy Dy O Dy Sn O Sn O O Sn Sn O O O O O Dy", "tags": "1011010101001010100110011001000000101001000111001101111100101101010111101222222221111221111221211111112211122121212122121112112122111222121222221111111111111111111111", "positions_angstrom": [[8.132, 9.724, 14.391], [0.029, 0.477, 6.233], [5.498, 1.279, 10.834], [1.889, 2.777, 9.676], [0.359, 4.674, 5.593], [7.494, 3.11, 11.45], [9.82, 3.483, 7.615], [6.915, 1.542, 11.588], [0.684, 6.24, 7.803], [9.492, 9.624, 13.626], [0.181, 1.954, 5.581], [3.672, 9.9, 7.885], [10.15, 6.486, 12.918], [10.15, 7.222, 5.604], [4.683, 3.814, 9.484], [7.643, 7.976, 5.682], [0.065, 5.521, 9.118], [6.54, 6.491, 7.48], [8.519, 3.264, 5.313], [5.32, 10.453, 9.917], [1.136, 7.185, 15.373], [5.299, 6.483, 8.492], [2.772, 0.63, 7.283], [0.871, 4.371, 14.602], [2.691, 1.684, 12.297], [7.267, 3.893, 7.535], [9.726, 9.904, 8.753], [2.167, 4.417, 13.698], [4.418, 3.445, 7.984], [9.18, 8.419, 6.109], [9.658, 9.838, 5.433], [4.358, 3.107, 6.414], [4.987, 6.878, 5.402], [2.139, 1.494, 8.511], [0.888, 6.437, 11.944], [1.559, 10.446, 6.441], [10.256, 8.183, 17.367], [0.732, 6.16, 6.173], [6.57, 6.749, 5.892], [5.346, 8.018, 9.008], [3.713, 6.039, 6.064], [9.44, 8.628, 7.728], [3.912, 6.239, 7.668], [5.582, 2.553, 9.852], [4.392, 9.305, 9.24], [3.55, 5.201, 14.365], [8.556, 4.02, 8.49], [9.779, 0.637, 7.677], [2.823, 2.953, 13.357], [8.623, 3.429, 12.514], [2.232, 6.563, 5.671], [0.797, 4.002, 9.429], [5.36, 5.292, 9.586], [4.206, 1.429, 11.791], [8.162, 3.326, 9.925], [3.488, 8.04, 11.699], [7.074, 5.351, 5.242], [8.817, 5.601, 8.813], [6.135, 4.08, 11.872], [9.993, 3.36, 6.004], [0.461, 6.406, 10.382], [1.647, 1.948, 11.072], [3.708, 4.437, 5.716], [3.251, 8.668, 10.207], [3.584, 1.677, 6.325], [1.871, 5.169, 12.289], [7.146, 3.866, 5.91], [3.209, 3.659, 10.109], [4.443, 9.204, 12.328], [9.928, 9.892, 10.244], [10.412, 6.902, 16.351], [5.812, 2.971, 5.68], [10.258, 3.34, 17.762], [1.503, 6.664, 23.252], [8.507, 6.663, 23.244], [5.006, 0.044, 21.774], [6.755, 2.709, 22.874], [8.506, 0.046, 21.776], [6.756, 4.18, 21.482], [10.258, 6.708, 21.289], [10.255, 2.708, 22.881], [8.451, 0.259, 19.669], [4.923, 9.63, 17.843], [8.501, 2.893, 19.665], [1.511, 9.644, 17.786], [6.757, 6.707, 21.289], [10.256, 4.18, 21.49], [1.625, 4.113, 17.95], [9.061, 6.474, 15.615], [5.22, 2.473, 15.711], [8.489, 9.619, 17.875], [8.506, 5.294, 21.771], [8.502, 3.856, 23.302], [1.571, 5.533, 19.633], [1.506, 5.296, 21.777], [8.336, 4.049, 17.893], [6.423, 3.236, 18.163], [8.53, 5.564, 19.469], [7.134, 7.158, 15.768], [3.13, 1.644, 19.293], [3.109, 5.731, 17.347], [6.624, 0.202, 17.647], [3.252, 1.46, 21.292], [3.255, 9.432, 21.49], [10.113, 1.748, 19.124], [1.547, 0.241, 19.621], [3.697, 3.419, 18.766], [1.504, 0.046, 21.777], [6.758, 1.457, 21.291], [6.677, 6.874, 19.104], [3.252, 6.711, 21.293], [1.394, 2.726, 19.426], [5.006, 5.295, 21.773], [3.097, 8.302, 14.314], [5.007, 6.661, 23.247], [4.9, 8.233, 19.36], [10.255, 9.431, 21.485], [5.006, 3.854, 23.3], [5.004, 0.548, 19.577], [6.756, 9.429, 21.485], [6.911, 1.597, 19.202], [10.244, 0.137, 17.84], [5.016, 5.7, 19.537], [1.505, 1.414, 23.252], [8.097, 3.699, 15.805], [10.3, 6.935, 19.231], [3.256, 2.708, 22.877], [8.522, 8.088, 19.216], [8.504, 9.105, 23.302], [1.502, 9.106, 23.303], [1.502, 8.064, 19.254], [5.124, 7.188, 15.349], [3.286, 6.928, 19.163], [3.254, 7.959, 22.878], [5.006, 9.103, 23.301], [1.506, 3.857, 23.304], [6.938, 5.761, 14.159], [8.506, 1.414, 23.251], [3.244, 8.271, 17.368], [5.005, 1.412, 23.246], [3.256, 4.181, 21.488], [10.255, 1.46, 21.295], [6.756, 7.957, 22.874], [10.255, 7.958, 22.875], [4.351, 6.657, 11.892], [8.297, 9.078, 15.905], [10.697, 5.781, 17.496], [2.27, 0.524, 13.328], [6.551, 8.21, 17.494], [1.065, 9.262, 13.891], [3.106, 1.287, 15.468], [8.343, 1.746, 17.504], [4.773, 4.138, 17.095], [5.359, 5.437, 13.056], [6.909, 5.733, 17.333], [4.955, 8.998, 14.196], [2.58, 3.106, 16.53], [3.24, 0.424, 17.668], [3.128, 6.954, 15.728], [7.108, 1.948, 15.918], [7.477, 0.696, 14.482], [1.542, 10.164, 15.84], [6.924, 8.633, 13.974], [1.886, 7.785, 12.12], [4.786, 10.183, 15.723], [9.244, 4.76, 14.017]]}, "notes_on_the_results": {"known_limit": "Where our DFT code holds a lanthanide's 4f shell in the core, it uses pslibrary's PAW files with an added f projector. That projector was set by agreement with VASP, so a repeat in VASP isn't wholly independent. "}, "run_times": ["melt and quench of 2 cells with the learned potential PET-MAD, 64 runs (166 atoms): 2,540 to 7,335 s each on 4 vCPUs (AMD EPYC, Intel Xeon).", "r²SCAN relaxation in our DFT code, 127 runs (166 atoms): 110 to 2,167 s each on 16 vCPUs (AMD EPYC, Intel Xeon).", "HSE06 single point in our DFT code, 3 runs (166 atoms): 571 to 743 s each on 16 vCPUs (AMD EPYC)."]}